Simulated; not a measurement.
{"formula": "Cu6MgO8", "space_group": "Fm-3m", "property": "relaxed structure and formation energy", "method": {"name": "r²SCAN", "program": "dft", "known_error": "On oxides and halides in our tests, it missed measured formation enthalpies by 0.07 eV per atom and volumes by 1% on average. Its competing phases and elements may have used any of our builds. Put on one zero, their energies agreed within 0.13 meV per atom in nine of ten, but about one magnetic run in fifty ended in another state."}, "notes": ["A learned potential took the relaxation's first steps, and DFT finished it. No distortion of lower symmetry was looked for, except any that an order of spins or orbitals brings, so the crystal may be unstable against one.", "The hull is built from a list of measured and predicted phases of these elements, in the same method. Most of those were relaxed by a learned potential and then loosely by DFT, which in a few left the potential's cell as it was.", "In our tests the cohesive energies of 22 transition metals missed by 0.4 eV per atom on average, and a compound carries its elements' errors in proportion.", "The states at the Fermi level are averaged over about 0.1 eV.", "The formation energy is relative to fcc Cu, hcp Mg and O₂ molecules.", "Our list of phases has no other structure of this formula, so none was compared.", "Without a U, r²SCAN can turn an insulating oxide or halide with moments into a metal.", "r²SCAN can give a metal moments that are too large, or that the real one lacks, and can choose the wrong order."], "caution": "Some of these results are doubtful; see the notes after them.", "structure": {"cell": {"a": 9}, "sites": [["Cu", "24d", 0, 0.25, 0.25], ["Mg", "4a", 0, 0, 0], ["O", "32f", 0.1411, 0.1411, 0.1411]], "relaxed_in": "r²SCAN", "before_relaxation": {"source": "a calculated one, made by putting other elements into a structure from the Materials Project or the Crystallography Open Database and relaxing it with the learned potential PET-OMat", "space_group": "Fm-3m", "cell": {"a": 9.101}, "sites": [["Cu", "24d", 0, 0.25, 0.25], ["Mg", "4a", 0, 0, 0], ["O", "32f", 0.141, 0.141, 0.141]]}}, "values": {"formation_energy_eV_per_atom": -1.0, "energy_above_hull_meV_per_atom": 16, "cohesive_energy_eV_per_atom": 4.19, "band_gap_eV": 0.0, "states_at_fermi_level_per_eV_per_atom": 0.17, "unenhanced_sommerfeld_coefficient_mJ_per_K2_per_mol_of_atoms": 0.39, "density_g_per_cm3": 4.86, "volume_Å3_per_atom": 12.15, "magnetic_order": "ferrimagnetic", "kind_of_order_is_decided_in_this_method": false, "net_moment_μB_per_formula_unit": 1.98, "dimensions_of_bonding": 3, "is_polar": false, "nearest_neighbours_Å": {"Cu–O": 1.88, "Mg–O": 2.2}, "neighbours": {"Cu": "4 O at 1.88 Å [CuO₄ square, angles 85 to 95°]", "Mg": "8 O at 2.20 Å [MgO₈ cube]", "O": "3 Cu at 1.88 Å and 1 Mg at 2.20 Å"}, "shortest_distances_of_other_pairs_Å": {"Cu–Cu": 3.18, "Cu–Mg": 3.18}, "lowest_mixture_of_other_formulas": [{"formula": "Cu3O4", "space_group": "P2_1/c", "share_of_atoms": 0.467, "formation_energy_eV_per_atom": -0.668, "structure_is_by_analogy": true}, {"formula": "CuO", "space_group": "C2/c", "share_of_atoms": 0.4, "formation_energy_eV_per_atom": -0.771, "structure_is_from": "the Materials Project"}, {"formula": "MgO", "space_group": "Fm-3m", "share_of_atoms": 0.133, "formation_energy_eV_per_atom": -2.973, "structure_is_from": "the Materials Project"}], "energy_above_that_mixture_meV_per_atom": 16}, "notes_on_the_results": {"notes": ["Through its 4 O, Cu shares edges with 2 Mg, and corners with 8 Cu (Cu–O–Cu 116°). Through its 8 O, Mg shares edges with 12 Cu.", "The magnetic order is undecided, since the lowest states are too close to rank with confidence.", "In its magnetic order, a distortion strains the crystal by up to 0.7% and shifts atoms by up to 0.03 Å, which is averaged out in the structure that is given. Before that averaging, 5/6 of Cu has 4 O at 1.88 Å and 1/6 has 4 O at 1.90 Å."]}, "run_times": {"relaxation_and_ground_state": ["The learned potential PET-MAD, first guess at the structure, which DFT may not use (15 atoms): 11 s on 4 vCPUs (Intel Xeon).", "r²SCAN single point, 6 runs (15 atoms): from 7 s (6×6×6 k-mesh, light settings) to 24 s (8×8×8 k-mesh, spin-polarised) on 4 vCPUs (AMD EPYC), summing to 82 s.", "r²SCAN single point, 11 runs (spin-polarised): from 6 s (15 atoms, 6×6×6 k-mesh, light settings) to 34 s (15 atoms, 8×8×8 k-mesh) on 16 vCPUs (AMD EPYC), summing to 2.9 min.", "r²SCAN relaxation, 8 runs (spin-polarised): from 10 s (15 atoms, 6×6×6 k-mesh, 5 steps) to 61 s (30 atoms, 96 k-points, 5 steps) on 16 vCPUs (AMD EPYC), summing to 3.6 min.", "r²SCAN single point with band energies, 2 runs (15 atoms, 8×8×8 k-mesh, spin-polarised): 18 s (bands at 27 k-points) and 29 s (bands at 195 k-points) on 16 vCPUs (AMD EPYC).", "Together these used 2.1 vCPU-hours."]}}